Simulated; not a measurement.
{"formula": "C22H34MnN6O12", "space_group": "P-1", "property": "effective masses", "method": {"name": "r²SCAN+rVV10 without spin–orbit coupling or phonons, as the bare bands' conductivity masses, averaged over each edge's carriers at 300 K", "program": "The DFT code and BoltzTraP2 26.3.1"}, "notes": ["A carrier's mass is the harmonic mean over directions.", "The distance to the next band is the least at one k-point, among the states within 0.1 eV of the edge.", "A density-of-states mass is that of one band with both spins which would hold as many carriers.", "The moments are held in their order, which a real crystal may have lost at 300 K. Another order, even of nearly the same energy, can halve or double a heavy mass.", "Values are capped at 50 mₑ. A heavier mass is only rough, and the interpolation's noise can make it far too light.", "Coordinates of k are in the reciprocal axes of the conventional cell.", "The remaining notes are on the crystal's structure and ground state.", "Without a U, the gap in r²SCAN+rVV10 of a compound with moments on an open d shell can be several times too narrow.", "r²SCAN+rVV10 can choose the wrong magnetic order, or give one to a crystal that really has none."], "caution": "Some of these results are doubtful; see the notes after them.", "structure": {"cell": {"a": 6.996, "b": 8.745, "c": 11.54, "alpha": 96.37, "beta": 99.88, "gamma": 109.28}, "sites": [["N", "2i", 0.0788, 0.2668, 0.0516], ["N", "2i", 0.1215, 0.5047, 0.1592], ["N", "2i", 0.4707, 0.7024, 0.4511], ["H", "2i", 0.0503, 0.3545, 0.7897], ["H", "2i", 0.0425, 0.5353, 0.6403], ["H", "2i", 0.1101, 0.7173, 0.8226], ["H", "2i", 0.0643, 0.6745, 0.4243], ["H", "2i", 0.1886, 0.1838, 0.3786], ["H", "2i", 0.2224, 0.7417, 0.2516], ["H", "2i", 0.2694, 0.5102, 0.5101], ["H", "2i", 0.3108, 0.3625, 0.9518], ["H", "2i", 0.3189, 0.4616, 0.3678], ["H", "2i", 0.2916, 0.0094, 0.271], ["H", "2i", 0.3625, 0.6614, 0.0886], ["H", "2i", 0.3709, 0.0577, 0.9583], ["H", "2i", 0.4256, 0.5859, 0.7611], ["H", "2i", 0.4255, 0.1544, 0.0901], ["H", "2i", 0.464, 0.7642, 0.7326], ["H", "2i", 0.4889, 1.0046, 0.7235], ["H", "2i", 0.4873, 0.7943, 0.5187], ["Mn", "1a", 0, 0, 0], ["C", "2i", 0.0157, 0.3406, 0.1358], ["C", "2i", 0.0764, 0.0261, 0.6242], ["C", "2i", 0.0904, 0.578, 0.3673], ["C", "2i", 0.1073, 0.1018, 0.4323], ["C", "2i", 0.0938, 0.6268, 0.2451], ["C", "2i", 0.1449, 0.0442, 0.7571], ["C", "2i", 0.1863, 0.1288, 0.5549], ["C", "2i", 0.2311, 0.3892, 0.0193], ["C", "2i", 0.2586, 0.5376, 0.0851], ["C", "2i", 0.2879, 0.5536, 0.426], ["C", "2i", 0.3756, 0.2771, 0.6081], ["O", "2i", -0.0019, 0.9713, 0.1861], ["O", "2i", 0.331, 0.0673, 0.8018], ["O", "2i", 0.3356, 0.0505, 0.0368], ["O", "2i", 0.3791, 0.3758, 0.6945], ["O", "2i", 0.4103, 0.6904, 0.7867], ["O", "2i", 0.432, 0.0469, 0.3203]], "relaxed_in": "r²SCAN+rVV10", "starting_structure": "a measured one from the Crystallography Open Database"}, "values": {"electron_mass_mₑ": 7.5, "electron_masses_by_direction_mₑ": {"at 17° from [110]": 3.9, "at 18° from the normal to the ab plane": 7.2, "at 14° from [1−10]": "over 50"}, "electron_mass_within_layers_mₑ": 5.0, "electron_density_of_states_mass_mₑ": 6.2, "effective_density_of_conduction_states_at_300_K_per_cm3": 3.9e+20, "conduction_bottom_at": "zone-boundary point k = (0.5, 0, −0.5)", "distance_to_the_next_conduction_band_of_its_spin_eV": 0.53, "distance_to_the_conduction_bottom_of_the_other_spin_eV": 0.02, "hole_mass_mₑ": 31, "hole_masses_by_direction_mₑ": {"at 3° from a": 12, "at 10° from the normal to the ab plane": "over 50", "normal to the ac plane": "over 50"}, "hole_mass_within_layers_mₑ": "over 50", "hole_density_of_states_mass_mₑ": 7.9, "effective_density_of_valence_states_at_300_K_per_cm3": 5.6e+20, "valence_top_at": "zone-boundary point k = (0.5, 0, 0)", "distance_to_the_next_valence_band_of_its_spin_eV": 0.34, "distance_to_the_valence_top_of_the_other_spin_eV": 1.72}, "ground_state": {"method": "r²SCAN+rVV10", "program": "dft", "energy_above_hull_meV_per_atom": 138, "magnetic_order": "ferromagnetic", "kind_of_order_is_decided_in_this_method": false}, "notes_on_the_results": {"notes": ["Electrons, whose edge lies at the zone-boundary point k = (0.5, 0, −0.5): 3.87 mₑ at 17° from [110], 7.16 at 18° from the normal to the ab plane and 720 at 14° from [1−10], with a harmonic mean of 7.51. Within the layers the mass runs from 3.87 mₑ at 17° from [110] to 7.16 at 18° from the normal to the ab plane, with a harmonic mean of 5.03. Their density-of-states mass, that of one band with both spins which would hold as many carriers as all their valleys do, is 6.18 mₑ. At the edge's own wavevector, the next band of its spin lies 0.68 eV higher. Among the states within 0.1 eV of the edge, that vertical distance falls to about 0.53 eV. The other spin's edge lies about 0.02 eV higher.", "Holes, whose edge lies at the zone-boundary point k = (0.5, 0, 0): 12.5 mₑ at 3° from a, 62 at 10° from the normal to the ab plane and 3200 normal to the ac plane, with a harmonic mean of 31.1. Within the layers the mass runs from 44.1 mₑ along [11−1] to 95 at 14° from [111], with a harmonic mean of 60, or 46.9 with the heavier counted as 50. Their density-of-states mass, that of one band with both spins which would hold as many carriers as all their valleys do, is 7.93 mₑ. At the edge's own wavevector, the next band of its spin lies 0.34 eV lower. Among the states within 0.1 eV of the edge, that vertical distance is no smaller. The other spin's edge lies about 1.72 eV lower.", "The gap of these bands, 1.13 eV, is well under HSE06's, 2.70, so their edges may be other states than the real ones, or have other shapes.", "The remaining notes are on the crystal's structure and ground state.", "Its volume ends 7% smaller than in the measured structure from which it began. The calculation leaves out thermal and zero-point expansion.", "The magnetic order is undecided, since the lowest states are too close to rank with confidence.", "The gap depends on the order: in r²SCAN+rVV10 and on the same k-points, another state, with opposed spins and no net moment, has a gap that is 0.06 eV wider."], "on_the_method": {"known_error": "We have no test on magnets or on bands as narrow as its electrons' and holes', whose masses depend strongly on the functional, and whose real carriers often hop as small polarons."}}, "run_times": {"this_property": ["r²SCAN+rVV10 single point with band energies, 4 runs (75 atoms, 72 k-points, spin-polarised): from 79 s (bands at 46 k-points) to 3.3 min (bands at 320 k-points) on 16 vCPUs (AMD EPYC), summing to 9.8 min.", "BoltzTraP2, band interpolation and Boltzmann transport (75 atoms, 4 bands, 294 irreducible k-points): 3 s on 4 vCPUs (AMD EPYC).", "Together these used 2.6 vCPU-hours."]}}